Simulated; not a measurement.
{"formula": "C32H20CrF10O4P2", "space_group": "P-1", "property": "orbital make-up of the electronic states", "method": {"name": "r²SCAN+rVV10, with Löwdin's projections of the states", "program": "our DFT code", "known_error": "In our tests on 61 crystals, our DFT code and VASP agreed within 0.05 eV on a centre and 1 point on a share nine times in ten, but another choice of orbitals often changes a share by 10 to 60% of itself, and typically moves a centre by 0.1 eV, or by 0.3 for an early metal's d and 0.7 for a metal's p."}, "notes": ["Our DFT code projects the states on free atoms' orbitals, made orthogonal by Löwdin's method, and our own script averages over energy, so counts and shares are approximate.", "A shell's centre is the mean energy of the middle 80% of its filled states, over all its element's atoms, and its marks are the means around their 10% and 90% points. Its count includes its share of the bonds, so a formally empty shell has one too.", "Energies are from the valence-band top, and states are counted down to −12 eV. A shell may have gaps between its marks, so its centre is a mean and needn't be a level. Weight in a distant band can pull a mark far out, and the centre too.", "The shares of the highest filled and the lowest empty state are means over any states that are degenerate with them. Those within 0.3 eV can differ, since a flatter band nearby can outweigh that state.", "The rest of the states lies in shells that aren't named, such as most elements' outer s, or in no orbital, as between the atoms. Most metals' empty p shells aren't projected on, so their neighbours' counts and shares take in part of that weight.", "The remaining notes are on the crystal's structure and ground state.", "In a crystal of molecules, the gap in r²SCAN+rVV10 was typically 35 to 45% narrower than by G₀W₀ in our tests."], "caution": "Some of these results are doubtful; see the notes after them.", "values": {"filled_shells": {"Cr 3d": {"electrons_per_atom": 5.5, "centre_eV": -1.44, "lower_mark_eV": -6.1, "upper_mark_eV": 0.0}, "H 1s": {"electrons_per_atom": 0.7, "centre_eV": -6.02, "lower_mark_eV": -10.1, "upper_mark_eV": -3.2}, "C 2p": {"electrons_per_atom": 2.6, "centre_eV": -5.22, "lower_mark_eV": -10.1, "upper_mark_eV": -1.4}, "P 3p": {"electrons_per_atom": 2.7, "centre_eV": -4.44, "lower_mark_eV": -9.0, "upper_mark_eV": -2.4}, "O 2p": {"electrons_per_atom": 4.4, "centre_eV": -6.25, "lower_mark_eV": -8.9, "upper_mark_eV": -3.3}, "F 2p": {"electrons_per_atom": 5.1, "centre_eV": -6.89, "lower_mark_eV": -10.5, "upper_mark_eV": -4.9}}, "shares_within_0.3_eV_of_the_valence_band_top_percent": {"Cr 3d": 63, "C 2p": 17, "O 2p": 14, "P 3p": 1, "F 2p": 1, "the rest": 4}, "shares_within_0.3_eV_of_the_conduction_band_bottom_percent": {"C 2p": 75, "P 3p": 6, "O 2p": 3, "Cr 3d": 2, "F 2p": 1, "the rest": 11}, "shares_of_the_highest_filled_state_percent": {"Cr 3d": 64, "C 2p": 19, "O 2p": 13, "P 3p": 1, "the rest": 3}, "shares_of_the_lowest_empty_state_percent": {"C 2p": 72, "P 3p": 8, "O 2p": 6, "F 2p": 1, "the rest": 13}}, "structure": {"cell": {"a": 7.876, "b": 9.084, "c": 11.616, "alpha": 109.64, "beta": 94.71, "gamma": 101.85}, "sites": [["Cr", "1a", 0, 0, 0], ["H", "2i", -0.0213, 0.5057, 0.1387], ["H", "2i", 0.1329, 0.9486, 0.2533], ["H", "2i", 0.1678, 0.7223, 0.0948], ["H", "2i", 0.2478, 0.4654, 0.4233], ["H", "2i", 0.2841, 0.9352, 0.4404], ["H", "2i", 0.3975, 0.4504, 0.6113], ["H", "2i", 0.4164, 0.187, 0.6224], ["H", "2i", 0.3826, 0.4544, 0.844], ["H", "2i", 0.4294, 0.3247, 0.1992], ["H", "2i", 0.4876, 0.7466, 0.1041], ["C", "2i", 0.0962, 0.1431, 0.9243], ["C", "2i", 0.1307, 0.7033, 0.7454], ["C", "2i", 0.1184, 0.5134, 0.1448], ["C", "2i", 0.1778, 0.2074, 0.3246], ["C", "2i", 0.1898, 0.0592, 0.3311], ["C", "2i", 0.1912, 0.4009, 0.1751], ["C", "2i", 0.229, 0.985, 0.0433], ["C", "2i", 0.226, 0.6371, 0.1199], ["C", "2i", 0.2406, 0.8008, 0.6786], ["C", "2i", 0.2542, 0.3488, 0.4267], ["C", "2i", 0.2756, 0.0515, 0.4375], ["C", "2i", 0.3388, 0.3404, 0.533], ["C", "2i", 0.3497, 0.1921, 0.5389], ["C", "2i", 0.3717, 0.4132, 0.1782], ["C", "2i", 0.4053, 0.6502, 0.1244], ["C", "2i", 0.4779, 0.5373, 0.1535], ["P", "2i", 0.0606, 0.2172, 0.1861], ["O", "2i", 0.1582, 0.2334, 0.8805], ["O", "2i", 0.3706, 0.9832, 0.0753], ["F", "2i", 0.0748, 0.5501, 0.6614], ["F", "2i", 0.1514, 0.779, 0.5691], ["F", "2i", 0.2453, 0.6996, 0.8386], ["F", "2i", 0.2864, 0.9582, 0.7465], ["F", "2i", 0.3876, 0.7505, 0.6584]], "relaxed_in": "r²SCAN+rVV10", "starting_structure": "a measured one from the Crystallography Open Database"}, "ground_state": {"method": "r²SCAN+rVV10", "program": "our DFT code", "energy_above_hull_meV_per_atom": 366, "magnetic_order": "none"}, "notes_on_the_results": {"notes": ["What a shell has below the lowest energy that is counted, as in the 2s bands of N, O and F, is left out, so its count can be short. That limit may run through a band here, so the marks and centres of H 1s, C 2p and F 2p may depend on it.", "The remaining notes are on the crystal's structure and ground state.", "Its volume ends 8% smaller than in the measured structure from which it began. The calculation leaves out thermal and zero-point expansion."]}, "run_times": {"this_property": ["Our DFT code, r²SCAN+rVV10 single point with density of states (69 atoms, 36 k-points, 336-point k-mesh for the density of states): 3.8 min on 16 vCPUs (AMD EPYC)."]}}